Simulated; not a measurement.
{"formula": "Tl2PtI4Br2", "space_group": "C2/m", "property": "effective masses", "method": {"name": "r²SCAN+rVV10 without spin–orbit coupling or phonons, as the bare bands' conductivity masses, averaged over each edge's carriers at 300 K", "program": "The DFT code and BoltzTraP2 26.3.1"}, "notes": ["A carrier's mass is the harmonic mean over directions.", "The distance to the next band is the least at one k-point, among the states within 0.1 eV of the edge.", "Spin–orbit coupling on its heavy atoms can change the masses markedly.", "Coordinates of k are in the reciprocal axes of the conventional cell."], "caution": "Some of these results are doubtful; see the notes after them.", "structure": {"cell": {"a": 12.564, "b": 7.727, "c": 7.955, "beta": 128.16}, "sites": [["Tl", "4i", 0.2494, 0, 0.7154], ["Pt", "2a", 0, 0, 0], ["I", "8j", 0.0309, 0.2434, 0.7937], ["Br", "4i", 0.2483, 0, 0.2939]], "relaxed_in": "r²SCAN+rVV10", "starting_structure": "a calculated one from the Alexandria database"}, "values": {"electron_mass_mₑ": 0.47, "electron_masses_by_direction_mₑ": {"along b": 0.39, "at 12° from c": 0.5, "at 12° from the normal to the bc plane": 0.54}, "electron_density_of_states_mass_mₑ": 0.54, "effective_density_of_conduction_states_at_300_K_per_cm3": 9.9e+18, "conduction_bottom_at": "zone-boundary point k = (1, 0, 0)", "distance_to_the_next_conduction_band_eV": 1.06, "hole_mass_mₑ": 0.91, "hole_masses_by_direction_mₑ": {"along b": 0.53, "along c": 0.73, "normal to the bc plane": 24}, "hole_density_of_states_mass_mₑ": 1.9, "effective_density_of_valence_states_at_300_K_per_cm3": 6.6e+19, "valence_top_at": "Γ", "distance_to_the_next_valence_band_eV": 0.23}, "ground_state": {"method": "r²SCAN+rVV10", "program": "dft", "energy_above_hull_meV_per_atom": 6, "magnetic_order": "none"}, "notes_on_the_results": {"notes": ["With spin–orbit coupling the valence top is at a point near k = (0.28, 0.01, −0.01), so the holes' masses may differ from these.", "The gap of these bands, 0.67 eV, is well under HSE06's with spin–orbit coupling, 1.23, so their edges may be other states than the real ones, or have other shapes.", "The remaining notes are on the crystal's structure and ground state.", "In our tests on compounds of Rh, Ir, Pd, Pt or Au with oxygen or a halogen, so narrow a gap in r²SCAN+rVV10 was typically 45 to 65% narrower than HSE06's, which may itself be too wide."], "on_the_method": {"known_error": "These bands' gap is far from HSE06's, which our tests don't cover, and a light band's mass can then be off by a factor of two or more."}}, "run_times": {"this_property": ["r²SCAN+rVV10 single point with band energies, 6 runs (9 atoms, 72 k-points): from 7 s (bands at 57 k-points) to 50 s (bands at 320 k-points) on 16 vCPUs, summing to 2.0 min.", "BoltzTraP2, band interpolation and Boltzmann transport (9 atoms, 5 bands, 634 irreducible k-points): 29 s on 4 vCPUs (AMD EPYC).", "Together these used 34 vCPU-minutes."]}}